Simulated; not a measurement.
{"formula": "Sr4BiSbBr2", "space_group": "P2/m", "property": "effective masses", "method": {"name": "r²SCAN+rVV10 without spin–orbit coupling or phonons, as the bare bands' conductivity masses, averaged over each edge's carriers at 300 K", "program": "The DFT code and BoltzTraP2 26.3.1", "known_error": "Without spin–orbit coupling, masses in compounds of Tl, Pb, Bi, Po or At can be far off, and in our tests on two lead chalcogenides were about four times the measured ones or more."}, "notes": ["A carrier's mass is the harmonic mean over directions.", "The distance to the next band is the least at one k-point, among the states within 0.1 eV of the edge.", "Spin–orbit coupling on its heavy atoms can change the masses markedly.", "The remaining notes are on the crystal's structure and ground state.", "The ground state's two gaps alone don't show whether spin–orbit coupling has inverted the bands.", "Without spin–orbit coupling, the gap in r²SCAN+rVV10 of a compound of Pb, Bi or Po can be far wider than the real one, as it is in PbTe and Bi₂Te₃.", "With spin–orbit coupling a gap in r²SCAN+rVV10 is usually too narrow, unless the bands are inverted, so it needn't be nearer the real one than the gap without."], "structure": {"cell": {"a": 7.806, "b": 4.809, "c": 8.331, "beta": 110.84}, "sites": [["Sr", "2m", 0.2309, 0, 0.7414], ["Sr", "2n", 0.2318, 0.5, 0.2463], ["Bi", "1a", 0, 0, 0], ["Sb", "1f", 0, 0.5, 0.5], ["Br", "1e", 0.5, 0.5, 0], ["Br", "1g", 0.5, 0, 0.5]], "relaxed_in": "r²SCAN+rVV10", "starting_structure": "a calculated one from the Alexandria database"}, "values": {"electron_mass_mₑ": 0.3, "electron_masses_by_direction_mₑ": {"along b": 0.27, "along c": 0.28, "normal to the bc plane": 0.34}, "electron_density_of_states_mass_mₑ": 0.28, "effective_density_of_conduction_states_at_300_K_per_cm3": 3.7e+18, "conduction_bottom_at": "Γ", "distance_to_the_next_conduction_band_eV": 0.07, "hole_mass_mₑ": 1.2, "hole_masses_by_direction_mₑ": {"along b": 0.68, "at 9° from c": 1.6, "at 9° from the normal to the bc plane": 2.7}, "hole_density_of_states_mass_mₑ": 1.5, "effective_density_of_valence_states_at_300_K_per_cm3": 4.6e+19, "valence_top_at": "Γ", "distance_to_the_next_valence_band_eV": 0.01}, "ground_state": {"method": "r²SCAN+rVV10", "program": "dft", "energy_above_hull_meV_per_atom": 59, "magnetic_order": "none"}, "run_times": {"this_property": ["r²SCAN+rVV10 single point with band energies, 6 runs (8 atoms, 36 k-points): from 8 s (bands at 63 k-points) to 20 s (bands at 257 k-points) on 16 vCPUs (Intel Xeon), summing to 72 s.", "BoltzTraP2, band interpolation and Boltzmann transport (8 atoms, 5 bands, 649 irreducible k-points): 22 s on 4 vCPUs (AMD EPYC).", "Together these used 21 vCPU-minutes."]}}